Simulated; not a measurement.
{"formula": "Zr2Sb", "space_group": "Pnma", "property": "Bader charges", "method": {"name": "r²SCAN, with Bader's analysis of the density", "program": "our DFT code", "known_error": "In our tests on over 100 crystals, our DFT code's and VASP's mean charges of an element differed by 0.01 e in the median, and by about 0.3 e at most, in perchlorates, where our DFT code's match a calculation with all the electrons."}, "notes": ["Sites are numbered by element in the order of the structure's list, and are given only where an element's atoms differ by 0.05 e or more.", "A Bader charge is not an oxidation state: in a salt it's usually smaller, and in an alloy it also counts how the atoms share the space.", "Our own script averages the atoms' charges, and gives any maximum of the density on a bond between two like atoms of a non-metal or metalloid to those atoms.", "Electrons between the atoms, as in an electride, count as an atom's unless the density has a maximum there.", "The values leave out spin–orbit coupling."], "caution": "The crystal's structure or ground state is in some doubt; see the notes after the results.", "structure": {"cell": {"a": 7.466, "b": 3.921, "c": 9.325}, "sites": [["Zr", "4c", 0.0565, 0.25, 0.1711], ["Zr", "4c", 0.1319, 0.25, 0.5641], ["Sb", "4c", 0.2393, 0.25, 0.8637]], "relaxed_in": "r²SCAN", "starting_structure": "a calculated one from the Alexandria database"}, "values": {"mean_charges_e": {"Zr": 0.9, "Sb": -1.81}, "charges_of_unlike_sites_e": {"Zr1": 1.08, "Zr2": 0.73}, "mean_basin_volumes_Å3": {"Zr": 18.7, "Sb": 30.8}}, "ground_state": {"method": "r²SCAN", "program": "our DFT code", "energy_above_hull_meV_per_atom": 6, "magnetic_order": "none"}, "notes_on_the_results": {"notes": ["The remaining notes are on the crystal's structure and ground state.", "The crystal lies 6 meV per atom above another structure of this formula, one from the Materials Project in space group I4/mmm."]}, "run_times": {"this_property": ["Our DFT code, r²SCAN single point with Bader charges (12 atoms, 320 k-points): 18 s on 16 vCPUs (AMD EPYC)."]}}